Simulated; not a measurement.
{"formula": "Y2AgAu", "space_group": "P4/mmm", "property": "Mössbauer parameters", "of": {"nucleus": "197Au"}, "method": {"name": "r²SCAN", "program": "dft", "known_error": "Those of linear gold(I) were 11 to 38% too small, and those of square-planar gold(III) up to 1.9 mm/s off, most of all where the measured one is near zero."}, "notes": ["Spin–orbit coupling is left out, which can move the gradients at and beside Au. In our tests it moved some heavy elements' by next to nothing, and Bi's in Bi₂Se₃ by over half.", "The line was fitted to shifts from −1.47 to +2.45 mm/s, so one outside that range may be further off."], "structure": {"cell": {"a": 3.604, "c": 7.21}, "sites": [["Y", "2g", 0, 0, 0.2552], ["Ag", "1c", 0.5, 0.5, 0], ["Au", "1d", 0.5, 0.5, 0.5]], "relaxed_in": "r²SCAN", "starting_structure": "a calculated one from the Alexandria database"}, "values": {"sites": {"Au": {"isomer_shift_mm_per_s": null, "quadrupole_splitting_mm_per_s": -0.52, "Vzz_1e21_V_per_m2": -4.94, "asymmetry": 0, "Vzz_axis": "along c"}}}, "ground_state": {"method": "r²SCAN", "program": "dft", "energy_above_hull_meV_per_atom": 13, "magnetic_order": "none"}, "notes_on_the_results": {"notes": ["The parameters are for atoms at rest. Velocities are for the γ ray of 77.3 keV. The splitting has the sign of eQVzz, for the ground level's tabulated quadrupole moment Q of +547 mb (Stone, IAEA, INDC(NDS)-0833, 2021).", "At Au the isomer shift comes out as +6.11 mm/s.", "By Löwdin's projections in the DFT code, Au's d orbitals hold 9.59 electrons, and dxy + dx²−y² − (dxz + dyz)/2 − dz² is +0.01, with z along the axis of Vzz. These counts move charge from anions to cations, so they compare only between sites with like neighbours, and to about 0.03 electron. A positive imbalance makes Vzz more positive, but uneven p orbitals, which aren't counted, often outweigh it.", "The isomer shift is against a source in Pt, from the density at the nucleus by a straight line that is fitted to the measured shifts of 12 sites. It misses those by nearly a fifth of their range, so the shift isn't given as a value."]}, "run_times": {"this_property": ["r²SCAN single point with electric field gradients (4 atoms, 10,648 k-points): 65 s on 4 vCPUs (Intel Xeon).", "r²SCAN single point with electric field gradients on a coarser k-mesh as a check (4 atoms, 4,096 k-points): 55 s on 4 vCPUs (Intel Xeon).", "r²SCAN single point (4 atoms, 2,250 k-points): 17 s on 4 vCPUs (AMD EPYC).", "Together these used 9.1 vCPU-minutes."]}}